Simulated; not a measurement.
{"material": "amorphous Si₆₁Y₃₉ oxynitride with 17% N", "nominal_atomic_percent": {"N": 10.62, "O": 51.84, "Si": 22.9, "Y": 14.64}, "how_its_cells_were_made": "The learned potential PET-MAD-S 1.6 cooled 6 melts of about 100 atoms (starting temperature 3900 to 4300 K) at 87 to 95 K/ps, with its pressure corrected to DFT's, to 45% of their starting temperature, and then to 300 K in a few ps. VASP, in r²SCAN+rVV10 without spin, then relaxed each glass's atoms and volume at 0 K. Springs kept the hot anions from pairing. So fast a quench leaves more disorder than a real glass has, and the composition may really crystallise or unmix.", "cell": "Number 4 of 6. One cell's values scatter about the glass's.", "atoms_in_the_cell": {"N": 11, "O": 52, "Si": 23, "Y": 15}, "structure": {"method": "A learned potential's quench, last relaxed in r²SCAN+rVV10 by our DFT code.", "cubic_cell_side_angstrom": 10.901, "positions_angstrom": {"N": [[0.64, 3.27, 4.61], [9.71, 9.19, 1.94], [0.54, 4.86, 2.18], [1.32, 10.31, 1.3], [2.97, 3.33, 3.09], [5.35, 7.41, 1.7], [3.32, 6.33, 5.94], [1.19, 2.58, 1.51], [5.54, 4.62, 6.9], [6.9, 3.48, 9.12], [3.09, 0.71, 2.95]], "O": [[3.14, 3.7, 6.03], [6.51, 9.22, 6.66], [4.79, 5.07, 4.32], [7.4, 7.26, 9.11], [10.45, 5.94, 8.22], [2.16, 4.69, 10.79], [4.15, 10.71, 5.91], [5.41, 2.66, 3.57], [10.14, 5.35, 5.67], [8.99, 6.64, 1.68], [7.54, 4.49, 4.97], [1.4, 7.72, 6.86], [6.64, 0.86, 6.09], [6.86, 5.55, 0.34], [9.99, 1.01, 2.05], [1.53, 9.6, 4.11], [8.87, 3.32, 2.84], [5.68, 9.99, 1.94], [8.3, 9.64, 5.04], [4.94, 4.66, 1.72], [3.38, 8.96, 2.42], [2.58, 5.97, 8.5], [0.71, 7.29, 1.16], [0.18, 6.91, 3.72], [4.81, 2.12, 7.74], [8.43, 2.37, 0.31], [5.32, 10.55, 8.3], [9.65, 7.79, 10.41], [6.56, 6.87, 5.92], [4.23, 9.42, 10.74], [9.57, 1.53, 5.63], [4.13, 3.94, 9.22], [8.26, 7.41, 4.15], [1.85, 0.92, 9.69], [2.68, 6.37, 2.85], [9.32, 7.66, 6.6], [7.24, 9.06, 0.03], [6.23, 1.2, 10.49], [4.38, 6.23, 10.43], [1.45, 9.26, 9.43], [1.5, 1.07, 5.86], [3.82, 1.95, 0.68], [10.53, 10.88, 10.59], [0.29, 2.85, 7.29], [8.81, 9.46, 8.73], [8.11, 5.32, 7.37], [10.75, 9.92, 6.71], [7.56, 1.2, 2.64], [6.01, 8.63, 4.16], [8.6, 1.4, 8.83], [3.73, 8.38, 7.74], [10.58, 3.91, 10.45]], "Si": [[3.3, 5.2, 9.77], [4.53, 3.98, 3.11], [6.93, 5.33, 6.22], [4.19, 4.91, 5.89], [7.19, 8.32, 5.25], [10.04, 7.72, 1.14], [5.6, 10.63, 6.68], [5.45, 3.52, 8.24], [2.28, 10.14, 2.73], [10.5, 10.55, 1.36], [9.49, 6.11, 6.92], [5.43, 5.97, 0.84], [4.63, 8.92, 1.32], [1.15, 6.45, 2.51], [2.74, 2.0, 1.89], [1.29, 10.47, 10.45], [7.46, 2.05, 9.84], [0.85, 4.06, 0.66], [2.85, 7.13, 7.31], [8.22, 8.47, 9.84], [1.22, 3.53, 3.08], [8.75, 2.03, 1.89], [0.2, 2.1, 5.77]], "Y": [[5.43, 8.52, 9.1], [7.39, 8.55, 2.32], [7.6, 2.3, 4.62], [5.59, 1.13, 1.76], [4.17, 1.09, 9.52], [4.25, 7.34, 3.92], [8.28, 5.25, 9.76], [9.26, 5.42, 3.55], [10.73, 8.29, 8.36], [10.22, 8.69, 4.67], [1.16, 4.78, 6.47], [10.66, 2.01, 9.36], [8.63, 10.73, 6.95], [3.45, 1.76, 5.01], [2.0, 9.9, 6.38]]}}, "density": {"method": "The volume that VASP's r²SCAN+rVV10 gave after the learned potential's quench.", "known_error": "It was 4% from the measured density (root mean square) in 45 oxide glasses and dense films.", "g_per_cm3": 3.8}, "thermal_conductivity": {"method": "Calculated by the harmonic theory of Allen and Feldman, in r²SCAN+rVV10 without spin, by our plane-wave PAW DFT code. That relaxed the cell's atoms again at its volume, to 0.003 eV/Å, and found its force constants by perturbation theory, at 500 eV and Γ. They were interpolated to 4×4×4 wavevectors, with the long-ranged forces of the Born charges. A mode's diffusivity sums its couplings to the others by the heat flux, and we gave that sum's delta function a Gaussian's standard deviation of 1.3 meV, which is four spacings of the lower half of the modes. The modes have Bose–Einstein statistics, and the structure is frozen at every temperature. Anharmonicity, the long free paths of sound waves, any electrons' heat and a film's interfaces are left out.", "known_error": "It usually reads low, and it failed its check on films. For about 55 bulk oxide glasses at room temperature, it gave a median 0.8 of the measured value, and 0.65 to 1.1 for eight in ten. About a quarter of those were measured as diffusivities, which we multiplied by our own heat capacities. For 19 oxide and nitride films the median was 0.8 too, but that range was 0.5 to 1.6, and it predicted the changes between one laboratory's films no better than assuming none. In–Zn and In–Ga–Zn oxides read 0.45 to 0.75, and no oxide of Hf or Zr could be checked. Other temperatures are nearly unchecked, and the cold values can be much lower still, as Si₃N₄'s was at 100 K.", "at_300_k_w_per_m_k": 0.798, "along_x_y_and_z_at_300_k_w_per_m_k": [0.807, 0.809, 0.779], "by_temperature_w_per_m_k": {"100 K": 0.407, "150 K": 0.559, "200 K": 0.665, "250 K": 0.741, "300 K": 0.798, "400 K": 0.875, "500 K": 0.921, "600 K": 0.951}}, "dielectric_response": {"method": "Perturbation theory in r²SCAN+rVV10 by our DFT code, on a shifted 2×2×2 mesh, with the ions' part from the harmonic modes at Γ. One soft mode can dominate that part in a cell.", "known_error": "These weren't themselves checked against measurements. In 356 oxide cells both constants were a median 2% above those of a method in VASP, whose static constant erred by about 25% against measured oxides. That one was 1.6 to 1.8 times too high for five of nine films with much La or Zr, and only 0.4 to 0.6 of the four highest measured constants, those of Nb₂O₅, SrTa₂O₆, LaLuO₃ and a bismuth borate.", "electronic_dielectric_constant": 3.27, "static_dielectric_constant": 12.9, "mean_born_charges_e": {"N": -2.28, "O": -2.01, "Si": 3.21, "Y": 3.72}}, "run_times": ["r²SCAN+rVV10 relaxation, perturbation theory with a field and Allen–Feldman sums in our DFT code (101 atoms): 470 s on 16 vCPUs (AMD EPYC)."]}